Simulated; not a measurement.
{"formula": "KLiZnCl4", "space_group": "P2_1/m", "property": "orbital make-up of the electronic states", "method": {"name": "r²SCAN+rVV10, with Löwdin's projections of the states", "program": "our DFT code", "known_error": "In our tests on 61 crystals, our DFT code and VASP agreed within 0.05 eV on a centre and 1 point on a share nine times in ten, but another choice of orbitals often changes a share by 10 to 60% of itself, and typically moves a centre by 0.1 eV, or by 0.3 for an early metal's d and 0.7 for a metal's p."}, "notes": ["Our DFT code projects the states on free atoms' orbitals, made orthogonal by Löwdin's method, and our own script averages over energy, so counts and shares are approximate.", "A shell's centre is the mean energy of the middle 80% of its filled states, over all its element's atoms, and its marks are the means around their 10% and 90% points. Its count includes its share of the bonds, so a formally empty shell has one too.", "In our tests against measurement (in arXiv:1505.05245 and arXiv:2007.11150), r²SCAN put the d states of Zn and Cd 1.6 to 3.2 eV too high.", "Energies are from the valence-band top, and states are counted down to −17 eV. A shell may have gaps between its marks, so its centre is a mean and needn't be a level. Weight in a distant band can pull a mark far out, and the centre too.", "The shares of the highest filled and the lowest empty state are means over any states that are degenerate with them. Those within 0.3 eV can differ, since a flatter band nearby can outweigh that state.", "The remaining notes are on the crystal's structure and ground state.", "The gap of a halide in r²SCAN+rVV10 is typically 25 to 35% too narrow, by our tests."], "caution": "Some of these results are doubtful; see the notes after them.", "structure": {"cell": {"a": 6.048, "b": 6.844, "c": 8.392, "beta": 105.13}, "sites": [["K", "2e", 0.2296, 0.25, 0.0579], ["Li", "2e", 0.1401, 0.25, 0.4995], ["Zn", "2e", 0.7621, 0.25, 0.6787], ["Cl", "2e", 0.5016, 0.25, 0.4371], ["Cl", "2e", 0.6522, 0.25, 0.9126], ["Cl", "4f", 0.0321, 0.0051, 0.708]], "relaxed_in": "r²SCAN+rVV10", "starting_structure": "a calculated one from the Alexandria database"}, "values": {"filled_shells": {"K 3p": {"electrons_per_atom": 6.0, "centre_eV": -11.59, "lower_mark_eV": -11.6, "upper_mark_eV": -11.5}, "Zn 3d": {"electrons_per_atom": 10.0, "centre_eV": -5.0, "lower_mark_eV": -5.1, "upper_mark_eV": -3.7}, "Cl 3p": {"electrons_per_atom": 5.7, "centre_eV": -1.42, "lower_mark_eV": -3.3, "upper_mark_eV": -0.5}}, "shares_within_0.3_eV_of_the_valence_band_top_percent": {"Cl 3p": 97, "Zn 3d": 3, "the rest": 1}, "shares_within_0.3_eV_of_the_conduction_band_bottom_percent": {"Cl 3p": 12, "the rest": 88}, "shares_of_the_highest_filled_state_percent": {"Cl 3p": 97, "Zn 3d": 3}, "shares_of_the_lowest_empty_state_percent": {"Cl 3p": 10, "the rest": 90}}, "ground_state": {"method": "r²SCAN+rVV10", "program": "our DFT code", "energy_above_hull_meV_per_atom": 35, "magnetic_order": "none"}, "notes_on_the_results": {"notes": ["The highest energy at which K 3p holds most of the states is −11.48 eV, and the next band begins 6.30 eV above that.", "The rest of the states lies in shells that aren't named, such as most elements' outer s, or in no orbital, as between the atoms. At the conduction-band bottom it is so large that the named shells are a poor description. Most metals' empty p shells aren't projected on, so their neighbours' counts and shares take in part of that weight."]}, "run_times": {"this_property": ["Our DFT code, r²SCAN+rVV10 single point with density of states (14 atoms, 60 k-points, 560-point k-mesh for the density of states): 34 s on 16 vCPUs (Intel Xeon)."]}}